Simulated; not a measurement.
{"formula": "ZnMnScS4", "space_group": "Imma", "property": "surface energy and work function", "of": {"face": "(0 0 1)", "terminations": ["2 S, with 2 Sc at 0.11 Å beneath it as cut", "Zn, with Mn2S4 at 1.28 Å beneath it as cut"]}, "method": {"name": "r²SCAN on a slab", "program": "dft", "known_error": "In our r²SCAN tests on four faces of Fe and Ni, work functions were 0.25 to 1.0 eV too low, and Fe's mean surface energy matched measurement; other magnets' are untested."}, "notes": ["The slab was started in the crystal's magnetic order, and no other was tried at the face.", "The surface stress is rough: in our test on one face of a metal, it went from 0.8 to 1.9 N/m with the mesh and the thickness.", "The moments are sizes, for each element's outermost atoms, however deep those lie. Each is within a sphere whose radius is about 0.4 of its atom's shortest bond, so a change in that bond at the face changes the value by that alone.", "The cut breaks 3.7 Mn–S (2.41 Å), 3.7 Sc–S (2.55 Å) and 3.7 Zn–S (2.34 Å) bonds per nm², for the two new faces together.", "The slab's two sides differ, so its energy and stress are their means, and any pair of numbers is in the order of the terminations.", "The slab is bare and stoichiometric. A learned potential (PET-OMat) chose its cut and starting positions, from which r²SCAN relaxed it, with its middle held. A reconstruction may have been missed, and no other thickness was tried.", "The remaining notes are on the crystal's structure and ground state.", "Without a U, r²SCAN can turn an insulating sulfide or selenide with moments into a metal, as r²SCAN did GaV₄S₈ in our tests, though most such metals had no gap in HSE06 either.", "r²SCAN can give a metal moments that are too large, or that the real one lacks, and can choose the wrong order."], "caution": "Some of these results are doubtful; see the notes after them.", "structure": {"cell": {"a": 7.368, "b": 7.365, "c": 10.079}, "sites": [["Zn", "4e", 0, 0.25, 0.6268], ["Mn", "4a", 0, 0, 0], ["Sc", "4c", 0.25, 0.25, 0.25], ["S", "8h", 0, 0.0089, 0.239], ["S", "8i", 0.2316, 0.25, 0.9976]], "relaxed_in": "r²SCAN", "starting_structure": "a calculated one from the Alexandria database", "slab": {"atoms": 42, "thickness_A": 15.1, "surface_cell": {"a": 7.37, "b": 7.36, "gamma": 90.0}}}, "values": {"mean_surface_energy_J_per_m2": 0.57, "work_function_eV": [5.65, 5.69], "mean_tensile_surface_stress_averaged_over_directions_N_per_m": 1.4, "outer_atoms_move_out_from_slab_middle_A": [{"S": 0.03}, {"Zn": -1.57}], "moment_within_spheres_of_topmost_atoms_μB": [{"Mn": 3.37}, {"Mn": 3.85}], "their_moment_within_spheres_in_the_crystal_μB": [{"Mn": 3.77}, {"Mn": 3.77}]}, "ground_state": {"method": "r²SCAN", "program": "dft", "energy_above_hull_meV_per_atom": 50, "magnetic_order": "ferromagnetic"}, "notes_on_the_results": {"notes": ["Relaxing forms new Zn–S bonds of 2.60 Å in place of severed ones.", "It moves Zn atoms by up to 1.6 Å, so the values are of a face that has rearranged, and may no longer end as it was cut.", "Another cut of this face gives 0.52 J/m², as the mean of its two sides."]}, "run_times": {"this_property": ["The learned potential PET-OMat, first guess at the structure, which DFT may not use (14 atoms): 11 s on 4 vCPUs (AMD EPYC).", "The learned potential PET-OMat, screening and relaxations of candidate slabs, 3 runs (at most 96 atoms): from 78 s (1 face) to 3.6 min (12 faces) on 16 vCPUs, summing to 6.9 min.", "r²SCAN relaxation in a fixed cell, 5 runs (spin-polarised, cell with vacuum): from 59 s (42 atoms, 25 k-points, 7 steps) to 2.4 min (56 atoms, 15 k-points, 6 steps) on 16 vCPUs, summing to 9.8 min.", "r²SCAN single point, 9 runs (spin-polarised): from 37 s (14 atoms, 704 k-points) to 5.6 min (56 atoms, 40 k-points, cell with vacuum) on 16 vCPUs, summing to 25 min.", "Together these used 11 vCPU-hours.", "These runs were for 5 cuts of its faces together."]}}